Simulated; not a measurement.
{"material": "amorphous Si₄₀Sr₄₀B₂₀ oxide", "family": "silicate glasses and oxynitrides", "design": {"base": "Si", "second": "B", "second_percent": 20, "third": "Sr", "third_percent": 40, "fourth": null, "fourth_percent": 0, "nitrogen": 0}, "nominal_atomic_percent": {"B": 8.0, "O": 60.0, "Si": 16.0, "Sr": 16.0}, "method": "One cell of this glass, which learned potentials quenched from the melt and DFT then relaxed. One cell's values scatter about the glass's. Springs kept the hot anions from pairing. So fast a quench leaves more disorder than a real glass has, and the composition may really crystallise or unmix. VASP then calculated the cells in r²SCAN+rVV10 at one k-point, without spin. A cell counts as relaxed if no force is over 0.15 eV/Å. A learned potential proposes how the ions follow a strain or a field, and directions in which it slides are pinned. That can leave one cell's modulus a fifth too high. The moduli are Voigt's averages, an upper bound. Neighbours are counted within 1.32 times the cation's usual distance to its three nearest anions, and their means are over the cations. The mean bond length averages each kind of bond's median. The formation energy is from the elements' crystals and molecules, whose runs had their own cutoff and k-meshes, with no correction. The electrons' responses are plain r²SCAN's. The spectrum is of independent electrons on a finer mesh, with the empty bands raised by HSE06's shift. Tauc's line is fitted where α is 30,000 to 200,000 per cm, and no gap is given where it ends well below the cells' lowest transitions. The index is at 633 nm, from ε∞ in a finite field, with that spectrum's dispersion.", "check_against_measurements": {"summary": "Against measurements on dense films and bulk glasses of oxides and oxynitrides, this method's mean error, and its root-mean-square error in a change, were: density 1% low and 5% (45 cases); Young's modulus 18% low and 21% (29 cases); index 1% high and 3% (34 cases); dielectric constant κ 3% low and 37% (76 cases); Tauc gap 13% low and 23% (31 cases, and 1 with no value). Over amorphous materials of all sorts, they were 1% high and 2% for 50 bond lengths, and 1% high and 13% for 53 coordination numbers. No formation energy or thermal conductivity was compared.", "properties": {"density": {"bar": "met", "least_change_taken_as_resolved": "12%"}, "Young's modulus": {"bar": "missed, with an error in a change of 21% (23% among films), against a bar of 11% and 64% for predicting no change", "least_change_taken_as_resolved": "26%"}, "refractive index": {"bar": "missed, with an error in a change of 4.1% among films, against a bar of 3.5% and 19% for predicting no change", "least_change_taken_as_resolved": "7%"}, "dielectric constant κ": {"bar": "missed, with an error in a change of 37% (45% among films), against a bar of 15% and 90% for predicting no change", "least_change_taken_as_resolved": "57%"}, "Tauc gap": {"bar": "missed, with an error in a change of 23%, against a bar of 9% and 39% for predicting no change", "least_change_taken_as_resolved": "26%"}, "mean bond length": {"bar": "missed, with an error in a change of 2.7% among films, against a bar of 2% and 22% for predicting no change", "least_change_taken_as_resolved": "4%"}, "mean coordination number": {"bar": "missed, with an error in a change of 13% (15% among films), against a bar of 10% and 69% for predicting no change", "least_change_taken_as_resolved": "17%"}}}, "atoms_in_the_cell": {"B": 8, "O": 60, "Si": 16, "Sr": 16}, "density_g_per_cm3": 3.284, "youngs_modulus_gpa": 71.047, "mean_coordination": 4.9, "mean_bond_length_angstrom": 2.117, "formation_energy_ev_per_atom": -3.075, "bulk_modulus_gpa": 55.344, "shear_modulus_gpa": 27.622, "failures": [], "structure_from_the_learned_potential": {"cubic_cell_side_angstrom": 11.419, "positions_angstrom": {"B": [[8.473, 2.988, 11.084], [6.028, 10.627, 5.929], [6.761, 1.188, 7.018], [3.854, 11.063, 6.749], [6.881, 1.781, 9.49], [7.884, 8.349, 10.484], [9.704, 3.575, 6.48], [0.79, 5.755, 9.116]], "O": [[6.932, 1.91, 5.872], [6.514, 9.513, 5.285], [7.107, 5.962, 6.493], [6.953, 8.688, 0.125], [4.37, 3.84, 0.379], [7.041, 4.72, 4.243], [2.586, 4.404, 2.226], [9.467, 3.146, 7.706], [4.097, 10.549, 7.944], [1.948, 0.119, 0.081], [9.455, 7.103, 7.418], [10.47, 4.78, 6.317], [6.626, 0.698, 10.209], [11.205, 10.135, 10.961], [2.344, 8.222, 5.603], [1.512, 4.838, 8.42], [7.574, 2.888, 9.957], [6.224, 5.481, 10.915], [4.529, 11.162, 0.508], [4.77, 11.049, 5.68], [8.45, 2.061, 0.629], [2.66, 0.253, 6.396], [3.614, 5.846, 5.365], [4.892, 6.294, 1.651], [1.683, 1.617, 8.401], [1.806, 3.309, 11.329], [3.378, 2.9, 6.859], [5.416, 4.824, 8.547], [3.269, 1.838, 1.669], [8.642, 7.244, 10.523], [1.406, 6.968, 9.586], [9.384, 3.987, 11.001], [8.076, 9.332, 9.533], [9.253, 3.023, 5.291], [6.851, 7.265, 4.191], [11.399, 0.193, 1.954], [2.314, 6.87, 3.261], [0.2, 9.586, 4.845], [9.149, 6.455, 4.847], [6.134, 9.208, 2.604], [6.46, 4.034, 1.743], [0.148, 7.033, 5.819], [2.224, 6.731, 0.69], [5.911, 7.465, 9.11], [9.013, 4.397, 2.483], [4.385, 8.2, 4.162], [7.518, 2.347, 3.412], [6.803, 11.201, 6.923], [0.258, 5.523, 2.007], [0.621, 9.132, 7.482], [6.498, 1.887, 8.14], [10.913, 5.643, 9.421], [11.002, 1.287, 11.023], [3.795, 6.077, 10.09], [1.122, 2.199, 5.713], [7.894, 10.77, 1.508], [8.683, 8.348, 2.155], [2.861, 10.738, 2.479], [8.881, 0.414, 4.654], [3.205, 8.658, 10.601]], "Si": [[1.803, 5.855, 2.039], [5.943, 8.537, 4.061], [0.307, 0.041, 0.357], [7.578, 6.068, 4.98], [7.59, 3.922, 2.917], [3.16, 0.222, 1.199], [2.172, 1.802, 6.866], [0.777, 8.598, 5.974], [2.678, 7.15, 10.575], [3.163, 7.188, 4.654], [5.448, 5.046, 0.888], [5.371, 6.037, 9.59], [10.124, 6.381, 6.157], [7.48, 9.221, 1.595], [2.933, 3.338, 1.032], [8.242, 1.826, 4.82]], "Sr": [[9.568, 6.278, 1.169], [7.353, 8.247, 7.416], [1.549, 4.635, 5.934], [9.838, 10.191, 3.299], [5.35, 9.919, 9.939], [8.926, 11.348, 10.824], [8.432, 5.137, 8.982], [1.851, 10.569, 9.048], [10.639, 8.19, 9.314], [6.284, 1.289, 1.331], [10.759, 2.983, 1.515], [3.38, 3.554, 9.297], [3.824, 8.549, 1.652], [11.324, 3.056, 9.391], [1.433, 0.156, 4.17], [5.333, 4.224, 6.248]]}}, "structure_relaxed_by_dft": {"cubic_cell_side_angstrom": 11.358, "positions_angstrom": {"B": [[8.433, 2.98, 11.04], [5.991, 10.701, 5.905], [6.705, 1.272, 7.005], [3.8, 11.034, 6.718], [6.777, 1.842, 9.453], [7.784, 8.259, 10.356], [9.671, 3.511, 6.467], [0.774, 5.74, 9.063]], "O": [[6.911, 1.965, 5.842], [6.482, 9.627, 5.218], [7.266, 5.684, 6.512], [6.867, 8.563, 0.084], [4.323, 3.83, 0.358], [6.958, 4.774, 4.101], [2.611, 4.38, 2.272], [9.417, 3.02, 7.669], [4.06, 10.49, 7.898], [1.928, 0.098, 0.106], [9.424, 7.141, 7.302], [10.426, 4.736, 6.377], [6.517, 0.74, 10.15], [11.111, 10.044, 10.935], [2.362, 8.255, 5.587], [1.52, 4.822, 8.389], [7.501, 2.917, 9.936], [6.176, 5.462, 10.813], [4.504, 11.068, 0.541], [4.729, 11.133, 5.668], [8.427, 2.021, 0.62], [2.569, 0.228, 6.382], [3.625, 5.859, 5.397], [4.928, 6.247, 1.682], [1.682, 1.604, 8.407], [1.754, 3.299, 11.318], [3.342, 2.858, 6.803], [5.338, 4.781, 8.46], [3.248, 1.822, 1.686], [8.558, 7.165, 10.378], [1.363, 6.958, 9.563], [9.357, 3.966, 10.941], [7.962, 9.27, 9.425], [9.236, 3.017, 5.241], [6.863, 7.324, 4.542], [11.326, 0.225, 1.961], [2.333, 6.859, 3.274], [0.153, 9.511, 4.816], [9.184, 6.326, 4.756], [6.177, 9.079, 2.591], [6.448, 3.962, 1.649], [0.219, 6.96, 5.797], [2.237, 6.688, 0.713], [5.862, 7.42, 8.983], [8.993, 4.361, 2.436], [4.405, 8.18, 4.162], [7.476, 2.346, 3.386], [6.755, 11.23, 6.93], [0.275, 5.479, 2.051], [0.604, 9.093, 7.454], [6.388, 1.991, 8.103], [10.823, 5.623, 9.331], [10.934, 1.259, 10.932], [3.753, 6.056, 10.024], [1.031, 2.201, 5.739], [7.886, 10.643, 1.397], [8.66, 8.208, 2.09], [2.834, 10.661, 2.519], [8.807, 0.393, 4.619], [3.178, 8.638, 10.559]], "Si": [[1.816, 5.829, 2.071], [5.959, 8.534, 4.091], [0.284, 0.025, 0.364], [7.619, 5.963, 4.982], [7.556, 3.903, 2.842], [3.135, 0.202, 1.231], [2.116, 1.782, 6.854], [0.779, 8.556, 5.949], [2.65, 7.129, 10.532], [3.176, 7.193, 4.666], [5.431, 5.012, 0.855], [5.314, 6.004, 9.491], [10.112, 6.328, 6.109], [7.466, 9.093, 1.521], [2.912, 3.32, 1.055], [8.208, 1.827, 4.783]], "Sr": [[9.576, 6.189, 1.058], [7.288, 8.179, 7.264], [1.568, 4.618, 5.918], [9.767, 10.097, 3.24], [5.319, 9.878, 9.87], [8.86, 11.31, 10.626], [8.357, 5.086, 8.865], [1.836, 10.491, 9.024], [10.532, 8.161, 9.237], [6.282, 1.218, 1.347], [10.716, 2.916, 1.519], [3.361, 3.494, 9.254], [3.848, 8.506, 1.659], [11.258, 3.052, 9.355], [1.364, 0.168, 4.172], [5.305, 4.167, 6.177]]}}, "run_times": ["melt and quench on the learned potential PET-MAD-S 1.6 (with VASP's single points, to correct its pressure), 6 runs (100 atoms): 6,769 to 8,503 s each on 4 vCPUs (AMD EPYC).", "r²SCAN+rVV10 relaxation in VASP, 6 runs (100 atoms): 274 to 1,514 s each on 16 vCPUs (AMD EPYC, Intel Xeon).", "r²SCAN response to a field in VASP, 4 runs (100 atoms): 873 to 2,638 s each on 16 vCPUs (AMD EPYC, Intel Xeon).", "r²SCAN+rVV10 force constants in VASP, 4 runs (100 atoms): 446 to 842 s each on 16 vCPUs (AMD EPYC, Intel Xeon).", "r²SCAN+rVV10 elastic constants in VASP, 6 runs (100 atoms): 1,023 to 1,268 s each on 16 vCPUs (AMD EPYC).", "HSE06 levels in VASP, 4 runs (100 atoms): 162 to 243 s each on 16 vCPUs (AMD EPYC, Intel Xeon).", "r²SCAN optical spectrum in VASP, 4 runs (100 atoms): 453 to 1,139 s each on 16 vCPUs (AMD EPYC, Intel Xeon)."]}